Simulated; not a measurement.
{"formula": "Zr3Al3C5", "space_group": "P6_3/mmc", "property": "core-level shift in X-ray photoemission", "of": {"line": "C 1s", "reference": "graphite, in space group 194"}, "method": {"name": "r²SCAN without spin–orbit coupling, with a core electron lifted to the Fermi level on one atom in a supercell of 198 atoms, and the valence electrons relaxed (ΔSCF). Our own script subtracts the reference crystal's result", "program": "VASP 6.6.1", "known_error": "In our tests on 43 lines of metals it missed the measured shifts by 0.3 eV on average, and Pd's and Pt's in intermetallics were about 0.6 too high."}, "notes": ["The sites of C are numbered as the structure lists them, and a value without a site is the mean over its atoms.", "A positive shift is a higher binding energy than the reference's. The initial-state part is from the level's depth in the ground state, and the screening part is positive where the hole is screened less well than in the reference. Satellites, vibrations and surfaces are left out.", "The level's depth is from the crystal's own cell, and the screening part from two runs of the supercell with the same settings, with the hole and without. There the hole's atom is a species of its own, and the others may have softer PAW files.", "The reference was calculated at its measured structure."], "values": {"binding_energy_from_the_fermi_level_eV": 281.97, "binding_energy_shift_eV": -2.43, "initial_state_part_eV": -1.38, "screening_part_eV": -1.05, "binding_energy_from_the_fermi_level_by_site_eV": {"C1": 281.91, "C2": 282.19, "C3": 281.78}, "binding_energy_shift_by_site_eV": {"C1": -2.49, "C2": -2.21, "C3": -2.62}, "initial_state_part_by_site_eV": {"C1": -1.97, "C2": -1.14, "C3": -1.31}, "screening_part_by_site_eV": {"C1": -0.52, "C2": -1.06, "C3": -1.3}, "counted_from": "the Fermi level", "reference_counted_from": "the Fermi level"}, "structure": {"cell": {"a": 3.348, "c": 27.638}, "sites": [["Zr", "2a", 0, 0, 0], ["Zr", "4f", "1/3", "2/3", 0.5955], ["Al", "2b", 0, 0, 0.25], ["Al", "4f", "1/3", "2/3", 0.1774], ["C", "2c", "1/3", "2/3", 0.25], ["C", "4e", 0, 0, 0.1525], ["C", "4f", "1/3", "2/3", 0.0502]], "relaxed_in": "r²SCAN", "starting_structure": "a calculated one from the Materials Project"}, "ground_state": {"method": "r²SCAN", "program": "our DFT code", "energy_above_hull_meV_per_atom": 0, "magnetic_order": "none"}, "run_times": {"this_property": ["VASP, r²SCAN ground state with its core levels, 2 runs: 23 s (4 atoms, 7,290 k-points) and 2.6 min (22 atoms, 450 k-points) on 16 vCPUs (AMD EPYC).", "VASP, r²SCAN ΔSCF core-level binding energy from a ground state and a core-hole run, 4 runs: from 6.3 min (96 atoms, 48 k-points) to 94 min (198 atoms, 18 k-points) on 16 vCPUs, summing to 4.2 h.", "Together these used 67 vCPU-hours.", "Its runs, timed or not, include those on its reference."]}}